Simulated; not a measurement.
{"formula": "CeHPo", "space_group": "P-6m2", "property": "altermagnetism and spin splitting", "method": {"name": "r²SCAN", "program": "dft", "known_error": "Its classing of a given order agreed with a second analysis for all 137 antiferromagnets in our tests, so it is as sure as the calculated order and structure."}, "notes": ["These values belong to the calculated collinear order, which may well not be the real one, and another order would have others.", "The values leave out spin–orbit coupling.", "The remaining notes are on the crystal's structure and ground state.", "Nearly all the compounds of Po from which the hull is built are copies of like elements' compounds, so a missing competing phase is likelier than usual.", "r²SCAN leaves the 4f electron of trivalent Ce at the Fermi level, which can make an insulator a metal. A partly filled 4f shell has several states in r²SCAN, and a calculation can end in one that is up to 0.1 eV per atom above the lowest.", "Beside the open 4f shell of trivalent Ce, Eu or Yb, the gap in r²SCAN usually opens at the 4f levels, and was 4 to 8 times too narrow in our tests on five oxides.", "r²SCAN can choose the wrong magnetic order, or give one to a crystal that really has none."], "caution": "The crystal's structure or ground state is in some doubt; see the notes after the results.", "values": {"is_altermagnet": false, "largest_spin_moment_within_a_sphere_μB": 0.95}, "structure": {"cell": {"a": 4.235, "c": 4.529}, "sites": [["Ce", "1a", 0, 0, 0], ["H", "1c", "1/3", "2/3", 0], ["Po", "1f", "2/3", "1/3", 0.5]], "relaxed_in": "r²SCAN", "starting_structure": "a guess, made by putting other elements into another crystal's structure, with its cell estimated from like compounds, by learned potentials and a fit to DFT's volumes"}, "ground_state": {"method": "r²SCAN", "program": "dft", "energy_above_hull_meV_per_atom": 0, "magnetic_order": "antiferromagnetic", "kind_of_order_is_decided_in_this_method": false}, "notes_on_the_results": {"notes": ["In the calculated order, spins are opposed in 2/3 of the Ce–Ce pairs at 4.24 Å and in none at 4.53 Å. The real crystal's pattern can be another.", "It isn't an altermagnet, since a translation takes one spin's atoms to the other's, which makes the two spins' bands the same at every k-point. None of the orders that were searched is one.", "The remaining notes are on the crystal's structure and ground state.", "Two compounds that might be among its lowest competing phases, Ce₅Po₃ (structure by analogy, space group Pnma, with 32 atoms in its primitive cell) and Ce₇Po₁₂ (structure by analogy, space group P-6, with 19 atoms in its primitive cell), went uncalculated, so the energy above the hull may be too low.", "The magnetic order is undecided, since the states that were compared may fill their orbitals differently."]}}